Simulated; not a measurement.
{"material": "amorphous SiO₂/largely crystalline HfO₂ with an oxide layer of 75% Zr and 25% Ti", "family": "dipole layers between amorphous silica and largely crystalline hafnia", "design": {"dopant": "Zr", "codopant": "Ti", "share": 25}, "added_cations_1e14_per_cm2": {"Ti": 1.81, "Zr": 5.44}, "method": "Learned potentials made this structure. NEP89 quenched the two films, and PET-MAD relaxed them, and then, with every mass set to 25 u, melted the middle of the stack at 5000 K, held it at 3200 K for 4.5 ps, cooled it to 1400 K in 9 ps and then to 100 K, and relaxed it. r²SCAN at 500 eV (PAW, Γ point, dipole correction) then relaxed it for up to 12 steps, towards 0.12 eV/Å. Atoms tagged 0 stayed where the potentials put them, and those tagged 2 moved as one body. The undoped stacks' and crystalline oxides' values were calculated beforehand in the DFT code, with the same PAW files. A threshold shift is the vacuum step of a blank, which is the same stack with a layer of HfO₂, less this stack's.", "check_against_measurements": "This method missed its check: for six elements, differences between mean shifts were 0.32 V off, where 0.25 was allowed and predicting no change gives 0.44. That supports a large change's direction, and not its size. The other quantities are unchecked. Measured with Ti alone, in other stacks: about +0.25 V for 1 nm of its oxide (Maeng et al., Applied Physics Letters 96, 082905, 2010). No measured shift was compared for Zr.", "limits": "There is no silicon channel, gate metal or fixed charge, and the layer was put at the interface by hand. The potentials have no explicit long-range electrostatics. PET-MAD's energies favour large dipoles more than r²SCAN's do, so it probably exaggerates differences between layers. The slab's free faces can set its gap. The melt's height is fixed by an assumed volume for each oxide, which the added thickness mostly repeats.", "note": "This is one small glass. Its step scatters from glass to glass by 0.6 to 1.2 V, depending on the layer, so only the mean of many is a prediction. A state's shares are as the DFT code divides it among the atoms, and another division would give other shares.", "zero_of_the_shifts": "The blank only adds HfO₂ to HfO₂, which should shift nothing, yet its vacuum step lies 0.26 ± 0.05 V from that of the stack with no layer, for an unknown cause. So the zero of these shifts is unsure by about that much, and those from the blank were mostly more negative than the measured ones. This layer's mean shift is negative from the blank and positive from the stack with no layer, so the calculation doesn't show which way it moves a threshold.", "threshold_shift_of_all_cells_V": {"mean": -0.047, "standard_error": 0.061, "cells": 127, "mean_from_the_stack_with_no_layer": 0.218}, "r2SCAN": {"vacuum_step_hafnia_less_silica_eV": -2.054, "slab_gap_eV": 3.21, "highest_filled_state_shares": {"O": 0.96, "Si": 0.0, "Hf": 0.04, "Ti": 0.0, "Zr": 0.0}, "lowest_empty_state_shares": {"O": 0.2, "Si": 0.0, "Hf": 0.03, "Ti": 0.75, "Zr": 0.02}, "threshold_shift_V": 1.306, "largest_force_left_eV_per_angstrom": 0.114, "dopants": {"Ti": {"effective_coordination_number": 4.69, "oxygen_bond_angstrom": 1.901, "share_of_its_oxygens_on_Si": 0.2, "share_of_its_oxygens_on_Hf": 0.6}, "Zr": {"effective_coordination_number": 5.11, "oxygen_bond_angstrom": 2.072, "share_of_its_oxygens_on_Si": 0.3, "share_of_its_oxygens_on_Hf": 0.63}}, "Si_O_Si_bridges": 43, "oxygens_on_one_Si": 11, "O_O_bonds": 0}, "structure_from_the_learned_potentials": {"cell_angstrom": [10.5, 10.5, 29.0], "elements": "O Si Si O Si Si O O O O O O O O Si Si O Si O O Si O Si O O O O O O O O O Si Si Si Si O Si O O O O O O O O O Si Si Si O O Si O Si Si Si O O Si O Si O O O O O O O O Si O O O O Hf O Hf Hf O O Hf O O Hf O O O O O O O O O Hf O O O O Hf Hf O Hf Hf Hf O O Hf O Hf O O Hf Hf Hf O Hf O Hf Hf O Hf O O O O O O O O O O O O Hf O O Hf O O Hf Hf O O Ti O O O O Zr O Zr Zr O O O Zr O O O Zr O O Ti O O O Zr", "tags": "001111010100100111101010100001111000001110011111100001000101111000001001212112212111211222221112121212211222212222211212111111122121111222211212111111111111111111111111", "positions_angstrom": [[3.792, 8.636, 7.671], [7.759, 6.128, 5.938], [9.557, 1.218, 9.455], [4.777, 9.83, 12.108], [10.378, 8.829, 8.916], [0.942, 9.012, 11.871], [2.529, 9.743, 5.742], [4.207, 5.177, 9.872], [0.84, 8.974, 7.545], [9.623, 7.383, 8.971], [9.82, 1.981, 8.074], [0.315, 0.647, 6.054], [0.726, 8.883, 10.295], [5.934, 2.507, 5.648], [5.158, 8.145, 8.412], [6.173, 0.267, 11.933], [9.445, 1.86, 13.226], [3.176, 1.068, 9.112], [4.205, 0.77, 14.756], [5.305, 6.587, 8.03], [2.188, 3.279, 16.243], [7.894, 6.068, 7.549], [3.487, 5.852, 11.167], [7.062, 10.428, 5.602], [6.357, 3.196, 9.669], [6.581, 5.103, 5.49], [7.075, 1.338, 7.8], [5.059, 8.904, 5.365], [7.426, 7.683, 5.529], [5.132, 8.509, 9.97], [3.108, 7.419, 10.855], [6.217, 0.689, 10.372], [7.778, 3.622, 10.363], [0.003, 4.905, 6.077], [1.467, 10.311, 6.827], [2.9, 5.617, 5.871], [6.392, 8.9, 7.67], [5.436, 4.038, 5.955], [2.327, 4.692, 11.437], [9.032, 8.56, 14.601], [8.48, 2.158, 10.237], [0.161, 3.307, 5.924], [8.515, 2.015, 5.751], [7.672, 4.161, 11.908], [2.536, 9.346, 12.173], [1.448, 2.355, 12.453], [2.76, 2.338, 10.057], [0.155, 1.38, 12.25], [6.077, 1.676, 9.065], [7.073, 1.446, 6.181], [10.377, 5.223, 7.676], [4.625, 1.343, 8.379], [3.629, 8.592, 6.035], [8.649, 4.836, 9.674], [6.535, 8.962, 6.031], [9.963, 1.967, 6.454], [4.356, 5.309, 8.295], [3.984, 2.818, 12.324], [9.2, 5.596, 5.356], [2.605, 3.065, 11.521], [3.209, 10.196, 9.954], [3.812, 9.0, 10.89], [9.368, 10.131, 9.041], [1.372, 5.433, 5.403], [4.016, 4.548, 5.284], [2.956, 5.472, 7.497], [5.168, 4.098, 7.571], [2.117, 0.875, 7.901], [6.327, 1.5, 13.008], [3.246, 7.139, 5.463], [9.157, 5.873, 8.529], [7.364, 9.716, 12.393], [4.325, 7.302, 23.716], [6.186, 3.902, 17.923], [0.828, 10.116, 23.671], [6.298, 10.198, 19.549], [4.698, 8.952, 19.813], [0.827, 3.497, 22.181], [4.328, 8.748, 22.194], [2.357, 8.194, 17.885], [6.079, 4.912, 21.699], [2.562, 4.546, 19.513], [7.939, 6.394, 16.377], [7.836, 8.956, 19.932], [4.326, 3.496, 22.183], [1.514, 9.45, 15.262], [2.544, 3.938, 17.669], [6.079, 10.162, 21.709], [0.826, 4.862, 23.656], [7.825, 10.116, 23.67], [7.829, 4.863, 23.656], [2.577, 4.91, 21.7], [0.799, 0.419, 18.529], [9.592, 8.959, 17.864], [1.973, 10.357, 17.031], [7.824, 2.058, 23.712], [9.707, 5.822, 14.248], [7.824, 7.303, 23.715], [0.179, 1.274, 10.612], [6.076, 6.158, 23.286], [5.608, 0.281, 16.287], [4.325, 2.056, 23.714], [0.827, 8.75, 22.196], [9.714, 4.754, 19.583], [7.725, 2.459, 18.114], [2.578, 2.382, 21.899], [9.577, 7.635, 21.904], [7.827, 8.749, 22.195], [9.576, 10.162, 21.714], [5.802, 4.949, 19.641], [6.076, 7.635, 21.903], [2.576, 10.163, 21.712], [9.576, 6.157, 23.286], [9.575, 0.915, 23.295], [2.576, 6.158, 23.286], [0.544, 8.718, 20.093], [0.579, 7.544, 18.47], [0.827, 2.058, 23.711], [9.781, 10.224, 19.526], [6.076, 0.911, 23.293], [3.938, 9.842, 16.999], [4.832, 6.706, 14.203], [3.018, 7.525, 14.306], [6.002, 1.157, 18.122], [1.034, 5.882, 19.372], [5.873, 4.786, 14.51], [6.299, 9.092, 17.684], [9.576, 2.383, 21.9], [4.331, 10.114, 23.668], [7.242, 10.35, 15.154], [4.328, 4.862, 23.656], [0.79, 3.532, 20.069], [9.137, 6.607, 19.05], [8.168, 1.046, 19.472], [4.378, 7.848, 18.135], [9.577, 4.91, 21.699], [6.075, 2.383, 21.9], [7.825, 3.497, 22.182], [2.577, 7.636, 21.904], [4.343, 3.636, 20.077], [6.359, 5.233, 16.465], [2.576, 0.913, 23.294], [7.786, 3.874, 19.973], [0.827, 7.302, 23.715], [9.821, 4.96, 16.014], [8.679, 1.636, 16.601], [9.184, 4.096, 17.722], [5.326, 8.737, 14.522], [0.528, 7.713, 12.708], [3.4, 9.475, 14.056], [3.985, 6.085, 19.218], [7.882, 5.218, 13.564], [4.777, 2.68, 14.107], [0.205, 6.608, 16.512], [0.279, 10.293, 12.628], [6.188, 2.212, 15.643], [8.066, 1.771, 14.735], [6.926, 7.005, 13.591], [0.738, 3.917, 15.762], [6.326, 6.545, 18.504], [7.926, 7.75, 17.937], [4.888, 6.57, 16.327], [4.473, 5.91, 12.439], [7.342, 8.856, 13.971], [8.226, 3.952, 15.152], [2.065, 1.676, 16.376], [3.365, 3.605, 15.176], [0.278, 7.73, 14.669]]}, "structure_after_r2SCAN": {"cell_angstrom": [10.5, 10.5, 29.0], "elements": "O Si Si O Si Si O O O O O O O O Si Si O Si O O Si O Si O O O O O O O O O Si Si Si Si O Si O O O O O O O O O Si Si Si O O Si O Si Si Si O O Si O Si O O O O O O O O Si O O O O Hf O Hf Hf O O Hf O O Hf O O O O O O O O O Hf O O O O Hf Hf O Hf Hf Hf O O Hf O Hf O O Hf Hf Hf O Hf O Hf Hf O Hf O O O O O O O O O O O O Hf O O Hf O O Hf Hf O O Ti O O O O Zr O Zr Zr O O O Zr O O O Zr O O Ti O O O Zr", "tags": "001111010100100111101010100001111000001110011111100001000101111000001001212112212111211222221112121212211222212222211212111111122121111222211212111111111111111111111111", "positions_angstrom": [[3.792, 8.636, 7.671], [7.759, 6.128, 5.938], [9.618, 1.171, 9.433], [4.889, 9.644, 12.103], [10.412, 8.791, 8.913], [1.032, 8.893, 11.825], [2.529, 9.743, 5.742], [4.2, 5.076, 9.846], [0.84, 8.974, 7.545], [9.624, 7.366, 9.0], [9.82, 1.981, 8.074], [0.315, 0.647, 6.054], [0.835, 8.809, 10.244], [5.934, 2.507, 5.648], [5.158, 8.145, 8.412], [6.321, 0.002, 11.821], [9.585, 1.783, 13.087], [3.192, 1.023, 9.108], [4.463, 0.414, 14.63], [5.305, 6.587, 8.03], [2.386, 2.717, 16.032], [7.894, 6.068, 7.549], [3.58, 5.728, 11.184], [7.062, 10.428, 5.602], [6.375, 3.106, 9.673], [6.581, 5.103, 5.49], [7.075, 1.338, 7.8], [5.059, 8.904, 5.365], [7.426, 7.683, 5.529], [5.164, 8.449, 9.969], [3.209, 7.306, 10.918], [6.272, 0.536, 10.3], [7.824, 3.522, 10.288], [0.003, 4.905, 6.077], [1.467, 10.311, 6.827], [2.9, 5.617, 5.871], [6.392, 8.9, 7.67], [5.436, 4.038, 5.955], [2.448, 4.564, 11.54], [9.2, 8.11, 14.491], [8.524, 2.06, 10.226], [0.161, 3.307, 5.924], [8.515, 2.015, 5.751], [7.744, 3.975, 11.845], [2.616, 9.244, 12.173], [1.632, 2.156, 12.448], [2.794, 2.303, 10.031], [0.304, 1.262, 12.167], [6.083, 1.604, 9.06], [7.073, 1.446, 6.181], [10.377, 5.223, 7.676], [4.625, 1.343, 8.379], [3.629, 8.592, 6.035], [8.65, 4.778, 9.631], [6.535, 8.962, 6.031], [9.963, 1.967, 6.454], [4.356, 5.309, 8.295], [4.177, 2.62, 12.222], [9.2, 5.596, 5.356], [2.75, 2.939, 11.529], [3.273, 10.162, 9.981], [3.858, 8.917, 10.89], [9.408, 10.087, 9.058], [1.372, 5.433, 5.403], [4.016, 4.548, 5.284], [2.956, 5.472, 7.497], [5.168, 4.098, 7.571], [2.117, 0.875, 7.901], [6.558, 1.2, 12.908], [3.246, 7.139, 5.463], [9.157, 5.873, 8.529], [7.493, 9.395, 12.199], [4.649, 6.588, 23.485], [6.48, 3.322, 17.753], [1.152, 9.403, 23.44], [6.6, 9.565, 19.326], [4.999, 8.306, 19.619], [1.151, 2.783, 21.95], [4.652, 8.034, 21.963], [2.651, 7.622, 17.695], [6.403, 4.198, 21.469], [2.867, 3.91, 19.304], [8.185, 5.901, 16.134], [8.129, 8.292, 19.706], [4.65, 2.782, 21.952], [1.669, 8.985, 15.163], [2.764, 3.353, 17.459], [6.403, 9.448, 21.479], [1.15, 4.148, 23.425], [8.149, 9.402, 23.44], [8.153, 4.149, 23.425], [2.901, 4.197, 21.469], [1.085, -0.104, 18.438], [9.922, 8.365, 17.653], [2.203, 9.826, 16.917], [8.148, 1.344, 23.481], [9.987, 5.377, 14.082], [8.148, 6.589, 23.484], [0.293, 1.234, 10.536], [6.4, 5.444, 23.055], [5.845, -0.192, 16.079], [4.649, 1.342, 23.483], [1.151, 8.036, 21.966], [10.041, 4.137, 19.365], [7.99, 1.863, 17.958], [2.902, 1.668, 21.668], [9.901, 6.922, 21.674], [8.151, 8.036, 21.964], [9.9, 9.448, 21.484], [6.08, 4.348, 19.439], [6.4, 6.921, 21.672], [2.9, 9.449, 21.481], [9.9, 5.443, 23.055], [9.899, 0.201, 23.064], [2.9, 5.444, 23.055], [0.857, 8.079, 19.877], [0.888, 6.91, 18.265], [1.151, 1.345, 23.48], [10.081, 9.594, 19.338], [6.4, 0.197, 23.062], [4.171, 9.33, 16.768], [5.089, 6.372, 14.123], [3.28, 7.194, 14.187], [6.277, 0.574, 17.948], [1.35, 5.262, 19.19], [6.077, 4.397, 14.357], [6.572, 8.509, 17.474], [9.9, 1.669, 21.67], [4.655, 9.4, 23.437], [7.502, 9.986, 14.952], [4.652, 4.148, 23.426], [1.103, 2.887, 19.842], [9.453, 5.991, 18.826], [8.443, 0.374, 19.256], [4.641, 7.26, 17.922], [9.901, 4.197, 21.468], [6.399, 1.669, 21.669], [8.149, 2.784, 21.951], [2.901, 6.923, 21.673], [4.652, 2.994, 19.852], [6.656, 4.681, 16.318], [2.9, 0.199, 23.063], [8.125, 3.189, 19.763], [1.151, 6.589, 23.484], [10.081, 4.44, 15.832], [8.969, 1.15, 16.419], [9.469, 3.558, 17.508], [5.586, 8.41, 14.457], [0.668, 7.537, 12.592], [3.591, 9.152, 14.003], [4.299, 5.457, 19.001], [8.104, 4.913, 13.482], [5.035, 2.354, 13.965], [0.483, 6.058, 16.337], [0.332, 10.166, 12.546], [6.432, 1.808, 15.537], [8.285, 1.421, 14.597], [7.119, 6.673, 13.444], [0.946, 3.346, 15.541], [6.659, 5.916, 18.287], [8.225, 7.18, 17.755], [5.156, 6.059, 16.196], [4.685, 5.693, 12.343], [7.543, 8.512, 13.786], [8.4, 3.564, 15.051], [2.271, 1.115, 16.172], [3.55, 3.139, 15.0], [0.455, 7.291, 14.534]]}, "run_times": ["melt and quench of 2 cells with the learned potential PET-MAD, 64 runs (168 atoms): 2,771 to 4,837 s each on 4 vCPUs (AMD EPYC, Intel Xeon).", "r²SCAN relaxation, 128 runs (168 atoms): 106 to 725 s each on 16 vCPUs (AMD EPYC, Intel Xeon).", "HSE06 single point, 4 runs (168 atoms): 511 to 561 s each on 16 vCPUs (AMD EPYC)."]}